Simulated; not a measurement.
{"formula": "CrNi7As2Te2", "space_group": "I4/mmm", "property": "orbital make-up of the electronic states", "method": {"name": "r²SCAN, with Löwdin's projections of the states", "program": "our DFT code", "known_error": "In our tests on 61 crystals, our DFT code and VASP agreed within 0.05 eV on a centre and 1 point on a share nine times in ten, but another choice of orbitals often changes a share by 10 to 60% of itself, and typically moves a centre by 0.1 eV, or by 0.3 for an early metal's d and 0.7 for a metal's p."}, "notes": ["Our DFT code projects the states on free atoms' orbitals, made orthogonal by Löwdin's method, and our own script averages over energy, so counts and shares are approximate.", "A shell's centre is the mean energy of the middle 80% of its filled states, over all its element's atoms, and its marks are the means around their 10% and 90% points. Its count includes its share of the bonds, so a formally empty shell has one too.", "Energies are from the Fermi level, and states are counted down to −12 eV, or −17 for Cr 3d, As 4s, As 4p, Te 5s and Te 5p. A shell may have gaps between its marks, so its centre is a mean and needn't be a level. Weight in a distant band can pull a mark far out, and the centre too.", "Densities of states are of both spins, and are converged to about 5%, except beside narrow peaks and in dips. Those at the Fermi level are averaged over about 0.1 eV, so beside a steep edge they take in its tail.", "The rest of the states lies in shells that aren't named, such as most elements' outer s, or in no orbital, as between the atoms. Most metals' empty p shells aren't projected on, so their neighbours' counts and shares take in part of that weight.", "These states are calculated without spin–orbit coupling, which would split Te 5p.", "The remaining notes are on the crystal's structure and ground state.", "r²SCAN can give a metal moments that are too large, or that the real one lacks, and can choose the wrong order."], "values": {"filled_shells": {"Cr 3d": {"electrons_per_atom": 5.1, "centre_eV": -2.26, "lower_mark_eV": -4.3, "upper_mark_eV": -0.3}, "Ni 3d": {"electrons_per_atom": 8.8, "centre_eV": -2.22, "lower_mark_eV": -3.9, "upper_mark_eV": -0.9}, "As 4s": {"electrons_per_atom": 1.7, "centre_eV": -11.55, "lower_mark_eV": -12.6, "upper_mark_eV": -5.9}, "As 4p": {"electrons_per_atom": 3.7, "centre_eV": -3.94, "lower_mark_eV": -6.1, "upper_mark_eV": -1.2}, "Te 5s": {"electrons_per_atom": 1.9, "centre_eV": -12.05, "lower_mark_eV": -13.6, "upper_mark_eV": -7.1}, "Te 5p": {"electrons_per_atom": 4.2, "centre_eV": -4.11, "lower_mark_eV": -6.7, "upper_mark_eV": -1.0}}, "states_at_the_fermi_level_per_eV_per_atom": 0.92, "mean_states_per_eV_per_atom_in_ranges_from_the_fermi_level": {"−1.5 to 0 eV": 1.11, "−0.3 to 0 eV": 0.69, "0 to 0.3 eV": 0.71, "0 to 1.5 eV": 0.56}, "shares_at_the_fermi_level_percent": {"Ni 3d": 54, "Cr 3d": 24, "Te 5p": 9, "As 4p": 7, "As 4s": 1, "Te 5s": 1, "the rest": 5}, "states_at_the_fermi_level_per_eV_per_atom_of_its_element": {"Cr 3d": 2.65, "Ni 3d": 0.85, "As 4s": 0.041, "As 4p": 0.39, "Te 5s": 0.03, "Te 5p": 0.49}}, "structure": {"cell": {"a": 3.648, "c": 27.523}, "sites": [["Cr", "2a", 0, 0, 0], ["Ni", "2b", 0, 0, 0.5], ["Ni", "4e", 0, 0, 0.3009], ["Ni", "8g", 0, 0.5, 0.0626], ["As", "4e", 0, 0, 0.3856], ["Te", "4e", 0, 0, 0.2074]], "relaxed_in": "r²SCAN", "starting_structure": "a calculated one from the Alexandria database"}, "ground_state": {"method": "r²SCAN", "program": "our DFT code", "energy_above_hull_meV_per_atom": 125, "magnetic_order": "ferromagnetic"}, "notes_on_the_results": {"notes": ["Within 1.5 eV of the Fermi level the density of states, per eV and atom and averaged over about 0.1 eV, is highest (1.87) at the lower end of that range. Within 1.5 eV of the Fermi level it is lowest (0.45) at +1.40 eV."]}, "run_times": {"this_property": ["Our DFT code, r²SCAN single point with density of states (12 atoms, 10×10×10 k-mesh, 18×18×18 k-mesh for the density of states, spin-polarised): 6.5 min on 16 vCPUs (Intel Xeon)."]}}